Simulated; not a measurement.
{"series": "Reduction of M(IV) with 2 × fluoride, at a net charge of 0, to M(III), with a proton for each electron", "what_changes": "the element M", "about": "These values are gathered from the members' own records, and the series may have further members that aren't given here. A pair of members is compared in the methods that have both. The methods disagree on it if two put it in opposite orders, each by more than any stated margin, and it's otherwise too close to tell if one is within that margin. Signs are counted likewise. A percentage is null where the mean size is within the margin. Agreement between methods doesn't show that they're right.", "quantities": [{"quantity": "standard potential against the hydrogen electrode, in V, with 12 outer waters", "methods_and_checks": ["Single points in def2-TZVPD and SMD water, with any CCSD(T) in a local approximation (DLPNO) and near its basis limit, on B3LYP-D4's structures and vibrations of the lowest forms that a learned potential proposed, at 25 °C. Any CCSD(T) has ωB97M-V's outer waters. All methods share their arrangements, which scatter by about 6 kJ/mol a solute, so small differences between members may be chance. Against 76 potentials that were measured, or follow from measured constants, ωB97M-V's values with 12 outer waters were 0.20 V off on average (34% of their mean size), with a mean error of +0.12. The other methods' average misses were: PBE0-D3(BJ) 0.19, r²SCAN-D4 0.31, CCSD(T) 0.08 (on 12). Between like-charged cases that differ only in the ion or the ligand, the 104 changes were off by 35% of their measured mean size, and 96% of the 83 of 0.2 V or more had the right sign. Within one oxidation state, the 46 changes were off by 14% of their measured mean size, and 100% of the 35 of 0.2 V or more had the right sign. The check of ωB97M-V, whose marks were 0.3 V, 50% and 85%, was passed."], "members": [{"member": "Ti", "note": "[TiF₂(OH)₂(H₂O)₂] + H⁺ + e⁻ ⇌ [TiF₂(OH)(H₂O)₃].", "ωB97M-V": 0.04, "PBE0-D3(BJ)": -0.1, "r²SCAN-D4": -0.65}, {"member": "V", "note": "[VOF₂(H₂O)₃] + H⁺ + e⁻ ⇌ [VF₂(OH)(H₂O)₃].", "ωB97M-V": 0.67, "PBE0-D3(BJ)": 0.55, "r²SCAN-D4": 0.13}, {"member": "Mo", "note": "[MoF₂(OH)₂(H₂O)₂] + H⁺ + e⁻ ⇌ [MoF₂(OH)(H₂O)₃].", "ωB97M-V": 0.04, "PBE0-D3(BJ)": 0.0, "r²SCAN-D4": -0.3}, {"member": "Ru", "note": "[RuF₂(OH)₂(H₂O)₂] + H⁺ + e⁻ ⇌ [RuF₂(OH)(H₂O)₃].", "ωB97M-V": 1.14, "PBE0-D3(BJ)": 0.79, "r²SCAN-D4": 0.36}], "agreement": {"margin": 0.05, "all methods": {"on_each_member's_sign": {"agree": 2, "disagree": 0, "too_close_to_tell": 2}, "on_each_pair's_order": {"agree": 5, "disagree": 0, "too_close_to_tell": 1}}, "PBE0-D3(BJ) against ωB97M-V": {"on_each_member's_sign": {"agree": 2, "disagree": 0, "too_close_to_tell": 2}, "on_each_pair's_order": {"agree": 5, "disagree": 0, "too_close_to_tell": 1}, "mean_difference": -0.162, "mean_absolute_difference_as_percent_of_the_mean_size": 34.4, "mean_absolute_difference_in_changes_between_members_as_percent_of_their_mean_size": 24.2}, "r²SCAN-D4 against ωB97M-V": {"on_each_member's_sign": {"agree": 2, "disagree": 0, "too_close_to_tell": 2}, "on_each_pair's_order": {"agree": 5, "disagree": 0, "too_close_to_tell": 1}, "mean_difference": -0.588, "mean_absolute_difference_as_percent_of_the_mean_size": 124.3, "mean_absolute_difference_in_changes_between_members_as_percent_of_their_mean_size": 37.4}}}, {"quantity": "standard potential against the hydrogen electrode, in V, with no outer waters", "methods_and_checks": ["Single points in def2-TZVPD and SMD water, with any CCSD(T) in a local approximation (DLPNO) and near its basis limit, on B3LYP-D4's structures and vibrations of the lowest forms that a learned potential proposed, at 25 °C. Each species' form was chosen by ωB97M-V, allowing for outer waters, and so needn't be its lowest without them, or in another method. Against 76 potentials that were measured, or follow from measured constants, ωB97M-V's values with no outer waters were 0.47 V off on average (83% of their mean size), with a mean error of +0.43. The other methods' average misses were: PBE0-D3(BJ) 0.36, r²SCAN-D4 0.27, LC-ωPBE-D3(BJ) 0.44, CCSD(T) 0.29 (on 12). Between like-charged cases that differ only in the ion or the ligand, the 104 changes were off by 29% of their measured mean size, and 99% of the 83 of 0.2 V or more had the right sign. Within one oxidation state, the 46 changes were off by 18% of their measured mean size, and 100% of the 35 of 0.2 V or more had the right sign. The check of ωB97M-V, whose marks were 0.3 V, 50% and 85%, was missed."], "members": [{"member": "Ti", "note": "[TiF₂(OH)₂(H₂O)₂] + H⁺ + e⁻ ⇌ [TiF₂(OH)(H₂O)₃].", "ωB97M-V": -0.19, "PBE0-D3(BJ)": -0.36, "r²SCAN-D4": -0.89, "LC-ωPBE-D3(BJ)": -0.11}, {"member": "V", "note": "[VOF₂(H₂O)₃] + H⁺ + e⁻ ⇌ [VF₂(OH)(H₂O)₃].", "ωB97M-V": 0.54, "PBE0-D3(BJ)": 0.43, "r²SCAN-D4": -0.02, "LC-ωPBE-D3(BJ)": 0.51}, {"member": "Mo", "note": "[MoF₂(OH)₂(H₂O)₂] + H⁺ + e⁻ ⇌ [MoF₂(OH)(H₂O)₃].", "ωB97M-V": -0.18, "PBE0-D3(BJ)": -0.28, "r²SCAN-D4": -0.57, "LC-ωPBE-D3(BJ)": -0.12}, {"member": "Ru", "note": "[RuF₂(OH)₂(H₂O)₂] + H⁺ + e⁻ ⇌ [RuF₂(OH)(H₂O)₃].", "ωB97M-V": 0.85, "PBE0-D3(BJ)": 0.51, "r²SCAN-D4": 0.05, "LC-ωPBE-D3(BJ)": 0.73}], "agreement": {"margin": 0.05, "all methods": {"on_each_member's_sign": {"agree": 2, "disagree": 0, "too_close_to_tell": 2}, "on_each_pair's_order": {"agree": 5, "disagree": 0, "too_close_to_tell": 1}}, "PBE0-D3(BJ) against ωB97M-V": {"on_each_member's_sign": {"agree": 4, "disagree": 0}, "on_each_pair's_order": {"agree": 5, "disagree": 0, "too_close_to_tell": 1}, "mean_difference": -0.18, "mean_absolute_difference_as_percent_of_the_mean_size": 40.9, "mean_absolute_difference_in_changes_between_members_as_percent_of_their_mean_size": 20.3}, "r²SCAN-D4 against ωB97M-V": {"on_each_member's_sign": {"agree": 2, "disagree": 0, "too_close_to_tell": 2}, "on_each_pair's_order": {"agree": 5, "disagree": 0, "too_close_to_tell": 1}, "mean_difference": -0.612, "mean_absolute_difference_as_percent_of_the_mean_size": 139.2, "mean_absolute_difference_in_changes_between_members_as_percent_of_their_mean_size": 35.7}, "LC-ωPBE-D3(BJ) against ωB97M-V": {"on_each_member's_sign": {"agree": 4, "disagree": 0}, "on_each_pair's_order": {"agree": 5, "disagree": 0, "too_close_to_tell": 1}, "mean_difference": -0.0025, "mean_absolute_difference_as_percent_of_the_mean_size": 16.5, "mean_absolute_difference_in_changes_between_members_as_percent_of_their_mean_size": 18.0}}}]}